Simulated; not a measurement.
{"formula": "ZrRhPd", "space_group": "Cmmm", "property": "orbital make-up of the electronic states", "method": {"name": "r²SCAN, with Löwdin's projections of the states", "program": "our DFT code", "known_error": "In our tests on 61 crystals, our DFT code and VASP agreed within 0.05 eV on a centre and 1 point on a share nine times in ten, but another choice of orbitals often changes a share by 10 to 60% of itself, and typically moves a centre by 0.1 eV, or by 0.3 for an early metal's d and 0.7 for a metal's p."}, "notes": ["Our DFT code projects the states on free atoms' orbitals, made orthogonal by Löwdin's method, and our own script averages over energy, so counts and shares are approximate.", "A shell's centre is the mean energy of the middle 80% of its filled states, over all its element's atoms, and its marks are the means around their 10% and 90% points. Its count includes its share of the bonds, so a formally empty shell has one too.", "Energies are from the Fermi level, and states are counted down to −12 eV, or −17 for Zr 4d. A shell may have gaps between its marks, so its centre is a mean and needn't be a level. Weight in a distant band can pull a mark far out, and the centre too.", "Densities of states are of both spins, and are converged to about 5%, except beside narrow peaks and in dips. Those at the Fermi level are averaged over about 0.1 eV, so beside a steep edge they take in its tail.", "The rest of the states lies in shells that aren't named, such as most elements' outer s, or in no orbital, as between the atoms. Most metals' empty p shells aren't projected on, so their neighbours' counts and shares take in part of that weight."], "structure": {"cell": {"a": 4.01, "b": 12.913, "c": 3.782}, "sites": [["Zr", "4i", 0, 0.3449, 0], ["Rh", "4j", 0, 0.1665, 0.5], ["Pd", "2a", 0, 0, 0], ["Pd", "2c", 0.5, 0, 0.5]], "relaxed_in": "r²SCAN", "starting_structure": "a calculated one from the Alexandria database"}, "values": {"filled_shells": {"Zr 4d": {"electrons_per_atom": 2.8, "centre_eV": -3.15, "lower_mark_eV": -5.1, "upper_mark_eV": -0.9}, "Rh 4d": {"electrons_per_atom": 8.3, "centre_eV": -2.77, "lower_mark_eV": -4.6, "upper_mark_eV": -1.2}, "Pd 4d": {"electrons_per_atom": 9.2, "centre_eV": -3.66, "lower_mark_eV": -5.2, "upper_mark_eV": -1.8}}, "states_at_the_fermi_level_per_eV_per_atom": 0.26, "mean_states_per_eV_per_atom_in_ranges_from_the_fermi_level": {"−1.5 to 0 eV": 0.63, "−0.3 to 0 eV": 0.37, "0 to 0.3 eV": 0.25, "0 to 1.5 eV": 0.74}, "shares_at_the_fermi_level_percent": {"Rh 4d": 33, "Zr 4d": 32, "Pd 4d": 10, "the rest": 25}, "states_at_the_fermi_level_per_eV_per_atom_of_its_element": {"Zr 4d": 0.26, "Rh 4d": 0.26, "Pd 4d": 0.075}}, "ground_state": {"method": "r²SCAN", "program": "our DFT code", "energy_above_hull_meV_per_atom": 27, "magnetic_order": "none"}, "notes_on_the_results": {"notes": ["Within 1.5 eV of the Fermi level the density of states, per eV and atom and averaged over about 0.1 eV, is highest (1.32) at −1.40 eV. Within 1.5 eV of the Fermi level it is lowest (0.24) at +0.10 eV."]}, "run_times": {"this_property": ["Our DFT code, r²SCAN single point with density of states (6 atoms, 9×9×9 k-mesh, 17×17×17 k-mesh for the density of states): 22 s on 16 vCPUs (AMD EPYC)."]}}